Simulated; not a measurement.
{"formula": "Eu2Pb", "space_group": "Pnma", "property": "electric field gradients and quadrupole couplings", "method": {"name": "r²SCAN", "program": "dft", "known_error": "In our tests on 74 crystals, none a known magnet or with a U, 83 quadrupole couplings lay typically 10% from the measured ones, but small ones can be far off, and in four salts with nearly degenerate d orbitals Fe's Mössbauer splittings were mostly 1.6 to 3 times too large."}, "notes": ["The gradients are for atoms at rest. Vzz is the tensor's principal value of largest size. A coupling is the size of eQVzz/h, for the isotope's tabulated quadrupole moment Q (Stone, IAEA, INDC(NDS)-0833, 2021). A site's number counts its element's sites in the structure's order.", "Spin–orbit coupling is left out, which can move the gradients at and beside Eu and Pb. In our tests it moved some heavy elements' by next to nothing, and Bi's in Bi₂Se₃ by over half.", "We haven't compared a gradient at Eu with measurement, so the known error doesn't cover it.", "We haven't compared a gradient at Pb with measurement, so the known error doesn't cover it.", "The gradients are those of the magnetic state, whose order, uneven filling of the orbitals or slight distortion can give a site a gradient or an asymmetry that the structure's symmetry forbids. Where it makes a site's atoms differ, the largest is given. An NQR line leaves out the hyperfine field of that order, which would split it.", "The remaining notes are on the crystal's structure and ground state.", "r²SCAN puts Eu's filled 4f levels too high, which narrows the gap of a compound of divalent Eu or closes it, and its volume can be 5% too small.", "r²SCAN can choose the wrong magnetic order in a metal."], "caution": "Some of these results are doubtful; see the notes after them.", "structure": {"cell": {"a": 7.462, "b": 5.519, "c": 9.945}, "sites": [["Eu", "4c", 0.0114, 0.25, 0.2151], ["Eu", "4c", 0.2033, 0.25, 0.5842], ["Pb", "4c", 0.2426, 0.25, 0.9112]], "relaxed_in": "r²SCAN", "starting_structure": "a calculated one from the Open Quantum Materials Database"}, "values": {"sites": {"Eu1": {"Vzz_1e21_V_per_m2": 2.12, "asymmetry": 0.82, "Vzz_axis": "towards a neighbouring Pb", "isotope": "151Eu", "quadrupole_coupling_size_MHz": 46.4, "highest_NQR_line_MHz": 12.6}, "Eu2": {"Vzz_1e21_V_per_m2": 3.01, "asymmetry": 0.38, "Vzz_axis": "towards a neighbouring Pb", "isotope": "151Eu", "quadrupole_coupling_size_MHz": 65.8, "highest_NQR_line_MHz": 19.2}, "Pb": {"Vzz_1e21_V_per_m2": 8.61, "asymmetry": 0.27}}}, "ground_state": {"method": "r²SCAN", "program": "dft", "energy_above_hull_meV_per_atom": 0, "magnetic_order": "antiferromagnetic"}, "notes_on_the_results": {"notes": ["At Pb, a coarser mesh of k-points may change the gradient by up to a quarter, or by 0.04 × 10²¹ V/m² where it is small.", "Where the asymmetry is near 1, Vzz's sign and axis say little.", "The remaining notes are on the crystal's structure and ground state.", "Spin–orbit coupling takes the ground state's density of states at the Fermi level from 0.12 to 0.52 per eV per atom. So large a change may come from a sharp peak, and is then unreliable."]}, "run_times": {"this_property": ["r²SCAN single point with electric field gradients, 2 runs (12 atoms, spin-polarised): 2.6 min (224 k-points) and 3.0 min (450 k-points) on 16 vCPUs (AMD EPYC)."]}}